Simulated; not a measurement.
{"subject": "Diffusion of one W adatom on Ir(111) under 3% of biaxial tension", "series": ["Adatoms on Ir(111) under 3% of biaxial tension, in which the adatom changes", "W adatoms on Ir(111), under strain, in which the biaxial strain changes"], "substrate": "The cell has Ir₆₄ and one adatom, in 11.17 × 11.17 Å at 60°, and is 22.1 Å high. It was cut from the fcc crystal (a = 3.834 Å in r²SCAN+rVV10), with close-packed rows along x, and its lowest 32 atoms are held. The clean slab was relaxed in each semilocal method, also from one random shake, which found nothing lower by over 0.02 eV. No other reconstruction was tried, whatever the real face does.", "method": {"r²SCAN+rVV10": "Plane-wave PAW in the DFT code, with a cutoff of 570 eV (the middle of a smooth one), 3 × 3 k-points centred on Γ, Gaussian smearing of 0.15 eV extrapolated to zero, and a dipole correction. Sites and saddles were run without spin, unless a test of each found a lower magnetic state. Each site and saddle is converged to 0.03 eV/Å on DFT's own forces, and each saddle's DFT curvature along its path is negative or nearly zero, unless a doubt says otherwise. Forces had an SCF tolerance of 1e-6 eV an atom, which is looser than the default. Each energy had the default, and the program's search for lower electronic states.", "PBEsol": "Converged in the same way at its own lattice constant (-0.1%), with a cutoff of 420 eV. Its points began at r²SCAN+rVV10's, and it had no search of its own for other sites or paths.", "RPBE": "Converged in the same way at its own lattice constant (+1.4%), with a cutoff of 420 eV. Its points began at r²SCAN+rVV10's, and it had no search of its own for other sites or paths.", "search": "The learned potential PET-MAD-S v1.6.0 and then PET-OMAD-S v1.0.0, corrected to this case's 12 r²SCAN+rVV10 points, proposed the structures. From 6 unlike places it found 2 sites and traced 2 paths between sites, and 4 exchanges with one surface atom, of which DFT followed the lowest if it came within about 0.6 eV of the hops. Every energy here is DFT's, but which sites a saddle joins, and the stability of each point in other directions, rest on that corrected potential. An exchange that DFT didn't follow can still end far below the adatom's lowest site.", "left_out": "The energies have no zero-point or thermal part, and no spin–orbit coupling. The cell is neutral, and the surface has no defects but those named."}, "known_errors": ["No measurement on a strained, capped, alloyed or partly covered metal was compared. Against 87 measured barriers on flat faces, mostly of metals, r²SCAN+rVV10's median error is 26% (0.08 eV), more often too high than too low, which misses our mark of 20%. Between cases that share an adatom or a substrate and differ by over 0.1 eV, it has the right order in 169 of 186 pairs, with a mean error of 47% of the mean difference. The measurements have errors too, and those of different laboratories sometimes differ severalfold. On the 67 that all three have, the median errors are 25% in r²SCAN+rVV10, 26% in PBEsol and 19% in RPBE.", "Against 26 measured adsorption energies of metal atoms, nearly all on metals, r²SCAN+rVV10's median error is 26% (0.53 eV; always guessing the measured median gives 15%), and it binds too strongly in 21. That misses our mark of 10%.", "A harder search from other starts, begun on another potential, was made for 24 random cases of this sort. It changed none of 31 barriers by over 0.03 eV, and 2 more had a value in only one of the searches. Rearranged structures are only met by chance, and it met one over 0.1 eV below the usual search's lowest in 1 of those cases. In one its lowest site was 1.6 eV (20%) higher.", "In 15 random cases on flat metals, two more layers with a finer k-mesh and more vacuum changed barriers by a mean of 0.01 eV (2% of their mean size) and at most 0.03 eV, and adsorption energies by a mean of 0.04 eV (1% or less of their mean size) and at most 0.14 eV. In 1 case the larger cell gave no barrier. In one more the two cells' lowest sites were unlike structures, 2.8 eV apart.", "In 11 random cases on flat metals, a wider cell changed barriers by a mean of 0.01 eV (3% of their mean size) and at most 0.07 eV, and adsorption energies by a mean of 0.04 eV (1% of their mean size) and at most 0.11 eV. In one more the two cells' lowest sites were unlike structures, 1.1 eV apart."], "meanings": "An adsorption energy is from the clean slab and the free atom, and is negative where the atom binds. A barrier for hopping is the highest saddle on the lowest route that was found from the adatom's lowest site to a copy of it, less that site's energy. A structure counts as rearranged, and not as a site, if an atom of the slab has left its place, or if the adatom lies over 2 Å below where it would touch the slab from above (by covalent radii).", "doubts": ["Some of these results are doubtful; see the notes after them."], "energies_eV": {"barrier for hopping, in the easiest direction": {"r²SCAN+rVV10": 0.699, "PBEsol": 0.702, "RPBE": 0.671}, "adsorption energy": {"r²SCAN+rVV10": -7.288, "PBEsol": -7.994, "RPBE": -6.699}}, "agreement_between_methods": ["The barrier for hopping spans 0.031 eV among these 3 methods, or 4% of their mean size.", "The adsorption energy spans 1.295 eV among these 3 methods, or 18% of their mean size.", "They agree on the sign of each energy that more than one of them gives."], "rates_per_second": {"about": "At 25, 100, 250 and 400 °C, for crossing one copy of that saddle from the site that its barrier counts from, by transition-state theory with no tunnelling or recrossing. Every method takes r²SCAN+rVV10's prefactors, which treat the adatom alone, on a held slab, as a quantum harmonic oscillator. The prefactors haven't been checked against measurements, and an error of 0.1 eV in a barrier changes a rate 49-fold at 25 °C and 5.6-fold at 400 °C.", "hopping, in the easiest direction": {"prefactor": "3.0e12, 3.0e12, 3.0e12, 3.0e12 (from vibrations of 3.8, 3.8 and 5.9 THz at the site, and 4.8 and 5.9 THz across the saddle)", "r²SCAN+rVV10": "4.6e0, 1.1e3, 5.5e5, 1.7e7", "PBEsol": "4.1e0, 9.8e2, 5.1e5, 1.6e7", "RPBE": "1.4e1, 2.6e3, 1.0e6, 2.8e7", "fastest_over_slowest": "3.3, 2.6, 2, 1.7"}}, "routes_in_r²SCAN+rVV10": {"barrier for hopping, in the easiest direction": "Routes of this height span the whole plane. On the corrected potential one of them has 2 moves, of 1.6 and 1.6 Å, and advances by (-1.4, 2.4) Å."}, "sites_and_saddles_in_r²SCAN+rVV10": {"lowest site": {"place": "an hcp hollow (above an atom of the second layer)", "nearest_neighbours_A": "3 Ir at 2.34", "height_over_the_clean_slab's_outermost_atom_A": 1.55, "most_displaced_atom_of_the_slab": "Ir, by 0.23 Å", "adatom's_Bader_charge_e": 0.9, "adatom's_Hirshfeld_moment_muB": 0.0, "change_in_the_work_function_eV": -0.81, "atoms_around_the_adatom_A": "W 0.00 0.00 0.00; Ir 0.00 -1.83 -1.47; Ir 1.58 0.91 -1.47; Ir -1.58 0.91 -1.47; Ir 2.83 -1.63 -1.54; Ir -2.83 -1.63 -1.54; Ir 0.00 3.27 -1.54; Ir 0.00 0.00 -3.64"}, "saddle of the hop": {"energy_over_the_lowest_site_eV": 0.699, "place": "a bridge", "nearest_neighbours_A": "2 Ir at 2.27", "height_over_the_clean_slab's_outermost_atom_A": 1.56, "most_displaced_atom_of_the_slab": "Ir, by 0.29 Å", "adatom's_Bader_charge_e": 0.86, "adatom's_Hirshfeld_moment_muB": 0.0, "change_in_the_work_function_eV": -0.79, "adatom's_rough_share_of_the_motion_along_the_path": 0.82, "atoms_around_the_adatom_A": "W 0.00 0.00 0.00; Ir -1.68 -0.03 -1.54; Ir 1.68 -0.03 -1.54; Ir 0.00 2.34 -1.41; Ir 0.00 -2.48 -1.46; Ir 0.00 -0.85 -3.66; Ir -2.86 2.39 -1.56; Ir 2.86 2.39 -1.56; Ir -2.83 -2.51 -1.57; Ir 2.83 -2.51 -1.57"}, "other site 1": {"energy_over_the_lowest_site_eV": 0.183, "place": "an fcc hollow (above no atom of the second layer)", "nearest_neighbours_A": "3 Ir at 2.33", "height_over_the_clean_slab's_outermost_atom_A": 1.54, "most_displaced_atom_of_the_slab": "Ir, by 0.25 Å", "adatom's_Bader_charge_e": 0.91, "adatom's_Hirshfeld_moment_muB": 0.0, "change_in_the_work_function_eV": -0.73, "atoms_around_the_adatom_A": "W 0.00 0.00 0.00; Ir 1.59 -0.92 -1.43; Ir -1.59 -0.92 -1.43; Ir 0.00 1.84 -1.43; Ir -2.85 1.65 -1.53; Ir 2.85 1.65 -1.53; Ir 0.00 -3.29 -1.53; Ir -1.37 0.79 -3.64; Ir 1.37 0.79 -3.64; Ir 0.00 -1.59 -3.64"}}, "clean_surface": {"work_function_eV": {"r²SCAN+rVV10": 5.58, "PBEsol": 5.58, "RPBE": 5.31}, "top_layer's_d_band_centre_from_the_Fermi_level_eV": {"r²SCAN+rVV10": {"Ir": -2.11}}}, "free_atom": {"moment_muB": {"r²SCAN+rVV10": 6.0, "PBEsol": 6.0, "RPBE": 6.0}, "note": "Each is that method's lowest state, while the real atom has 4 unpaired electrons (by ASE's table)."}, "notes_on_the_results": {"doubts": ["For the lowest site, saddle of the hop, other site 1 and clean slab, the program warned in r²SCAN+rVV10 that it couldn't rule out a lower magnetic state."]}, "run_times": ["r²SCAN+rVV10 relaxation of a bulk metal in the DFT code (1 atoms): 12 s on 8 vCPUs (AMD EPYC).", "r²SCAN+rVV10 relaxation of a clean slab (64 atoms): 1,536 s on 16 vCPUs (AMD EPYC).", "search for sites and paths on the learned potential PET-MAD-S v1.6.0 (65 atoms): 250 s on 8 vCPUs (AMD EPYC).", "r²SCAN+rVV10 single points that steer the search in the DFT code, 2 runs (65 atoms): 517 to 949 s each on 16 vCPUs (Intel Xeon).", "search for sites and paths on the learned potential PET-OMAD-S v1.0.0, corrected to the DFT points so far, 2 runs (65 atoms): 91 to 148 s each on 8 vCPUs (AMD EPYC).", "r²SCAN+rVV10 points that settle a minimum, and its search for lower states, in the DFT code, 2 runs (65 atoms): 1,432 to 7,898 s each on 16 vCPUs (AMD EPYC, Intel Xeon).", "r²SCAN+rVV10 points that settle a saddle, and its search for lower states, in the DFT code (65 atoms): 1,982 s on 16 vCPUs (AMD EPYC).", "r²SCAN+rVV10 single point of a clean slab, with the search for lower states, in the DFT code (64 atoms): 1,918 s on 16 vCPUs (AMD EPYC).", "r²SCAN+rVV10 states of a free atom in the DFT code (1 atoms): 43 s on 8 vCPUs (AMD EPYC).", "r²SCAN+rVV10 single points for the adatom's vibrations in the DFT code, 2 runs (65 atoms): 420 to 678 s each on 16 vCPUs (AMD EPYC 9755, Intel Xeon 6975P-C).", "PBEsol relaxation of a bulk metal in the DFT code (1 atoms): 8 s on 8 vCPUs (AMD EPYC).", "PBEsol relaxation of a clean slab, 2 runs (64 atoms): 31 to 335 s each on 16 vCPUs (AMD EPYC).", "PBEsol single point of a clean slab, with the search for lower states, in the DFT code (64 atoms): 379 s on 16 vCPUs (AMD EPYC).", "PBEsol states of a free atom in the DFT code (1 atoms): 13 s on 8 vCPUs (AMD EPYC).", "PBEsol points that settle a minimum, and its search for lower states, in the DFT code, 2 runs (65 atoms): 283 to 325 s each on 16 vCPUs (Intel Xeon).", "PBEsol points that settle a saddle, and its search for lower states, in the DFT code (65 atoms): 608 s on 16 vCPUs (Intel Xeon).", "RPBE relaxation of a bulk metal in the DFT code (1 atoms): 9 s on 8 vCPUs (AMD EPYC).", "RPBE relaxation of a clean slab, 2 runs (64 atoms): 33 to 1,202 s each on 16 vCPUs (AMD EPYC, Intel Xeon).", "RPBE single point of a clean slab, with the search for lower states, in the DFT code (64 atoms): 307 s on 16 vCPUs (AMD EPYC).", "RPBE states of a free atom in the DFT code (1 atoms): 13 s on 8 vCPUs (AMD EPYC).", "RPBE points that settle a minimum, and its search for lower states, in the DFT code, 2 runs (65 atoms): 303 to 446 s each on 16 vCPUs (Intel Xeon).", "RPBE points that settle a saddle, and its search for lower states, in the DFT code (65 atoms): 626 s on 16 vCPUs (Intel Xeon)."]}